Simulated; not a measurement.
{"formula": "Cu2HgSiSe4", "space_group": "Pmn2_1", "property": "point defect", "of": {"defect": "Hg vacancy"}, "method": {"name": "r²SCAN supercell at one k-point, searched from several starting structures in PBEsol, corrected for its size, and set against HSE06's band edges", "program": "VASP 6.6.1, with our DFT code for the band edges and the permittivity, and pydefect 0.10.1 for the correction", "known_error": "This sort of defect wasn't checked systematically, but donors' levels deeper than 0.1 eV were 0.4 eV from measured ones on average, and anion vacancies' 0.6 eV; formation energies were 0.5 eV off for Schottky and Frenkel pairs, nearly all in halides, and a like calculation of neutral oxygen vacancies was 0.8 eV off."}, "notes": ["Charges from +2 to −2 were calculated, in a supercell of 48 atoms whose images lie 9.5 Å apart. There, at one mean-value k-point, away from Γ, VASP relaxed 19 defect structures with PBEsol, and then, with r²SCAN, the best at each charge that the defect held. A relaxation stops, often at its first step in the second functional, once it is predicted to gain under 4 meV more in the first or 8 meV in the second, and that gain is counted. One that runs out of steps may have up to 50 meV left. The size correction (after Kumagai and Oba) uses a static permittivity of 11.8 to 17.4 by axis, from our DFT code's perturbation theory with r²SCAN. That functional gives this crystal a direct gap of only 0.30 eV, so the permittivity is a rough one, from a coarse k-mesh that avoids the points of high symmetry.", "At a charge of 0 or above, the vacancy's holes can bond the anions around it in many ways. So further starting structures brought those anions together, or moved one towards the empty site. The most promising new structures, if any, were also relaxed in r²SCAN, and count where it finds them clearly lower. A still lower one isn't ruled out.", "The remaining notes are on the crystal's structure and ground state.", "r²SCAN puts Cu's and Ag's filled d levels too high, so such a compound's gap is typically 0.6 to 1.1 eV too narrow, and can close."], "caution": "Some of these results are doubtful; see the notes after them.", "structure": {"cell": {"a": 8.035, "b": 6.81, "c": 6.589}, "sites": [["Cu", "4b", 0.2517, 0.1738, 0], ["Hg", "2a", 0, 0.6493, 0.002], ["Si", "2a", 0, 0.3214, 0.4939], ["Se", "2a", 0, 0.2886, 0.8426], ["Se", "2a", 0, 0.6492, 0.4066], ["Se", "4b", 0.2268, 0.1574, 0.3642]], "relaxed_in": "r²SCAN", "starting_structure": "a calculated one from the Materials Project"}, "values": {"host_band_gap_eV": 1.05, "stable_charges": [0, -1, -2], "further_charges_may_be_stable": true, "transition_levels": [{"charges": "0/-1", "above_valence_band_eV": 0.04, "below_conduction_band_eV": 1.01, "kind": "shallow acceptor"}, {"charges": "-1/-2", "above_valence_band_eV": 0.15, "below_conduction_band_eV": 0.9, "kind": "shallow acceptor"}], "formation_energy_with_fermi_level_at_valence_band_top_eV": {"0": 1.77, "-1": 1.81, "-2": 1.96}, "formation_energy_with_fermi_level_in_mid_gap_eV": 0.91, "growth_for_these_energies": {"favours_the_defect": "most", "chemical_potentials_from_elements_at_0_K_eV": {"Hg": -0.06}, "in_equilibrium_with": ["solid Cu₃SiSe₄ from OQMD", "solid Hg₂SiSe₄ (structure by analogy)"]}, "opposite_growth": {"chemical_potentials_from_elements_at_0_K_eV": {"Hg": 0.0}, "in_equilibrium_with": ["elemental Hg"], "adds_to_formation_energy_eV": 0.06}}, "ground_state": {"method": "r²SCAN", "program": "our DFT code", "energy_above_hull_meV_per_atom": 0, "magnetic_order": "none"}, "notes_on_the_results": {"notes": ["Aligned by the mean electrostatic potential, HSE06's valence-band top lies 0.58 eV below r²SCAN's, and its conduction-band bottom 0.16 eV above r²SCAN's, whose gap is 0.31 eV with the supercell's settings. These values leave out spin–orbit coupling, which narrows the ground state's gap by 0.02 eV. Unless it is said below, a deep level stays put while those edges move, so its depth changes by that edge's shift.", "The level (0/−1) is shallow: no deeper state of its hole was found by a search that began in PBEsol, and a hydrogen-like model with a calculated band mass of 0.55 free-electron masses binds it by roughly 0.037 eV. The level (−1/−2) is shallow: no deeper state of its hole was found by a search that began in PBEsol, and a hydrogen-like model with a calculated band mass of 0.55 free-electron masses binds it by roughly 0.15 eV.", "At a charge of −2, its 4 nearest Se (at first 2.67 to 2.72 Å away) move about 0.2 Å inwards.", "With the Fermi level at the valence-band top, Cu on Hg's site and a distant vacancy of Cu together cost 0.9 eV less, so there this vacancy may turn into such a pair.", "With the Fermi level at the valence-band top, the formation energy is 2.76 eV at a charge of +2 and 3.38 eV at +1. By these runs those charges are never stable, and in a larger cell the defect may not keep them.", "With the Fermi level less than 0.07 eV below the conduction-band bottom its energy is below zero, so it would form until it had pushed the Fermi level back."]}, "run_times": {"this_property": ["Our DFT code, HSE06 single point with band energies (16 atoms, 54 k-points, bands at 1 k-point): 3.5 min on 16 vCPUs (AMD EPYC).", "Our DFT code, r²SCAN single point with band energies (16 atoms, 54 k-points, bands at 4 k-points): 27 s on 4 vCPUs (AMD EPYC).", "Our DFT code, r²SCAN DFPT permittivity and Born charges with their ground state (16 atoms, 36 k-points): 6.0 min on 16 vCPUs (AMD EPYC).", "Our DFT code, r²SCAN DFPT Γ-point phonons with their ground state (16 atoms, 36 k-points): 62 min on 16 vCPUs (AMD EPYC).", "pydefect, finite-size charge corrections, 13 runs: 2 to 3 s each on 4 vCPUs, summing to 27 s.", "Its runs, timed or not, include those on the perfect crystal, and any on an element, but not those behind its hull of competing phases."]}}